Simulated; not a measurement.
{"formula": "Mg7Rh2In2", "space_group": "Immm", "property": "Bader charges", "method": {"name": "r²SCAN, with Bader's analysis of the density", "program": "our DFT code", "known_error": "In our tests on over 100 crystals, our DFT code's and VASP's mean charges of an element differed by 0.01 e in the median, and by about 0.3 e at most, in perchlorates, where our DFT code's match a calculation with all the electrons."}, "notes": ["Sites are numbered by element in the order of the structure's list, and are given only where an element's atoms differ by 0.05 e or more.", "A Bader charge is not an oxidation state: in a salt it's usually smaller, and in an alloy it also counts how the atoms share the space.", "Our own script averages the atoms' charges, and gives any maximum of the density on a bond between two like atoms of a non-metal or metalloid to those atoms.", "Electrons between the atoms, as in an electride, count as an atom's unless the density has a maximum there."], "values": {"mean_charges_e": {"Mg": 1.42, "Rh": -3.52, "In": -1.43}, "charges_of_unlike_sites_e": {"Mg1": 1.44, "Mg2": 1.35, "Mg3": 1.44}, "mean_basin_volumes_Å3": {"Mg": 7.7, "Rh": 43.1, "In": 38.3}}, "structure": {"cell": {"a": 4.421, "b": 8.694, "c": 11.286}, "sites": [["Mg", "2a", 0, 0, 0], ["Mg", "4j", 0.5, 0, 0.1646], ["Mg", "8l", 0, 0.2709, 0.1388], ["Rh", "4h", 0, 0.2795, 0.5], ["In", "4i", 0, 0, 0.3643]], "relaxed_in": "r²SCAN", "starting_structure": "a calculated one from the Alexandria database"}, "ground_state": {"method": "r²SCAN", "program": "our DFT code", "energy_above_hull_meV_per_atom": 57, "magnetic_order": "none"}, "run_times": {"this_property": ["Our DFT code, r²SCAN single point with Bader charges (11 atoms, 432 k-points): 46 s on 4 vCPUs (AMD EPYC)."]}}